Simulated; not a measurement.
{"formula": "CaZn2P2", "space_group": "P-3m1", "property": "relaxed structure and ground state", "method": {"name": "SCAN", "program": "VASP 6.6.1", "in_general": "The crystal is relaxed with density functional theory in VASP, a plane-wave PAW code, using SCAN, a meta-GGA functional, with spin. DFT starts from a learned potential's guess (PET-MAD or PET-OMat) where that lies near the starting structure, and from the starting structure too where the guess goes far. A few collinear magnetic orders are tried wherever a moment survives, and the relaxation keeps the starting symmetry unless such an order lowers it. All this is at 0 K, for perfectly ordered crystals, without zero-point energy, spin–orbit coupling, a Hubbard U or long-range dispersion forces. VASP gives the energies, forces and stresses, and our own optimiser moves the atoms and the cell, with the stress corrected for the finite cutoff."}, "values": {"volume_Å3_per_atom": 18.82, "density_g_per_cm3": 4.11, "formation_energy_eV_per_atom": -0.807, "band_gap_eV": 1.1, "least_direct_gap_eV": 1.39, "magnetic_order": "none"}, "structure": {"cell": {"a": 4.002, "c": 6.783}, "sites": [["Ca", "1a", 0, 0, 0], ["Zn", "2d", "1/3", "2/3", 0.3677], ["P", "2d", "1/3", "2/3", 0.7368]], "relaxed_in": "SCAN", "starting_structure": "a measured one from the Crystallography Open Database", "before_relaxation": {"space_group": "P-3m1", "cell": {"a": 4.038, "c": 6.836}, "sites": [["Ca", "1a", 0, 0, 0], ["Zn", "2d", "1/3", "2/3", 0.3682], ["P", "2d", "1/3", "2/3", 0.7394]]}}, "measured": ["Measured at an unlisted temperature: a = 4.038 Å and c = 6.836 Å (Zeitschrift für Naturforschung B 32, 753, 1977; COD 7221217). The relaxed volume is 2.5% smaller. In the measured cell, the relaxed fractional coordinates put every atom within 0.02 Å of its measured place."], "notes_on_the_results": {"notes": ["Relaxed CaZn₂P₂: space group P-3m1, 5 atoms in the primitive cell, 18.82 Å³ per atom, 4.11 g/cm³", "Neighbours: Ca has 6 P at 2.92 Å [CaP₆ octahedron, angles 87 to 93°]. Zn has 4 P (3 at 2.42 and 1 at 2.50 Å) and 3 Zn at 2.93 Å [ZnP₄ tetrahedron]. P has 4 Zn (3 at 2.42 and 1 at 2.50 Å) and 3 Ca at 2.92 Å. The shortest Ca–Zn distance is 3.40 Å.", "Formation energy: −0.807 eV per atom, from fcc Ca (space group Fm-3m), hcp Zn (space group P6_3/mmc) and black P (space group Cmce; measured enthalpies usually start from red P or else from white P, which lies higher).", "Magnetism: no moments survive from a start with parallel spins.", "Band gap (SCAN): 1.10 eV, indirect, from Γ to M. The least direct gap is 1.39 eV, at Γ."]}, "run_times": {"this_calculation": ["VASP, SCAN single point, 2 runs (5 atoms): 74 s (243 k-points) and 3.3 min (75 k-points, spin-polarised, light settings) on 4 vCPUs.", "The learned potential PET-OMat, finite-difference Hessian to precondition DFT's relaxation (5 atoms): 10 s on 4 vCPUs (Intel Xeon).", "VASP, SCAN relaxation (5 atoms, 75 k-points, 3 steps): 3.6 min on 4 vCPUs (Intel Xeon).", "VASP, SCAN single point with band energies (5 atoms, 144 k-points, bands at 94 k-points): 4.2 min on 4 vCPUs (Intel Xeon).", "Together these used 50 vCPU-minutes."]}}